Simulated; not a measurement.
{"formula": "Na3Np3HfS8", "space_group": "R-3m", "property": "refractive index and optical absorption", "method": {"name": "r²SCAN by independent particles, moved to HSE06's gap, without excitons, local fields, phonons or spin–orbit coupling", "program": "dft", "known_error": "In our test on PbTe, whose gap spin–orbit coupling nearly closes, this method falsely made it a solar cell of 28% efficiency."}, "notes": ["Spin–orbit coupling, which is left out, splits a partly filled f shell, and may change the gap and this spectrum markedly.", "The onsets share the error of HSE06's gap. We have no test on such magnets, and in our tests on four magnetic dioxides of actinides HSE06 missed the measured gap by 0.3 eV on average.", "The remaining notes are on the crystal's structure and ground state.", "A partly filled 5f shell has several states in r²SCAN, and a calculation can end in one that is up to 0.1 eV per atom above the lowest, with another gap and another ranking of the magnetic orders.", "The ground state's moments on neptunium are the spins alone, without the orbital moments that spin–orbit coupling brings. The real moments on neptunium, and their order, may be quite different, or they may vanish.", "r²SCAN puts the filled 5f levels of neptunium too high and the empty ones too low, so the real gap may be much wider than r²SCAN's.", "The ground state's two gaps alone don't show whether spin–orbit coupling has inverted the bands.", "With spin–orbit coupling a gap in r²SCAN is usually too narrow, unless the bands are inverted, so it needn't be nearer the real one than the gap without.", "r²SCAN can choose the wrong magnetic order, or give one to a crystal that really has none."], "caution": "Some of these results are doubtful; see the notes after them.", "structure": {"cell": {"a": 8.051, "c": 19.862}, "sites": [["Na", "9d", 0.5, 0, 0.5], ["Np", "9e", 0.5, 0, 0], ["Hf", "3a", 0, 0, 0], ["S", "6c", 0, 0, 0.2556], ["S", "18h", 0.1533, 0.8467, 0.0727]], "relaxed_in": "r²SCAN", "starting_structure": "a calculated one from the Alexandria database"}, "values": {"refractive_index_at_long_wavelengths": 2.56, "electronic_permittivity": 6.62, "refractive_index_at_589_nm": 3.06, "refractive_index_at_589_nm_by_polarisation": {"across c": 3.43, "along c": 2.31}, "birefringence_at_long_wavelengths": 0.576, "birefringence_at_589_nm": 1.114, "abbe_number": null, "onset_of_direct_absorption_at_1_per_μm_eV": 1.33, "onset_above_band_gap_eV": 0.23, "onset_of_direct_absorption_at_10_per_μm_eV": 2.02, "direct_absorption_at_589_nm_per_μm": 18, "efficiency_of_an_ideal_solar_cell_0.5_μm_thick_by_direct_absorption_percent": 28.0}, "ground_state": {"method": "r²SCAN", "program": "dft", "energy_above_hull_meV_per_atom": 16, "magnetic_order": "ferromagnetic", "kind_of_order_is_decided_in_this_method": false}, "notes_on_the_results": {"notes": ["Spin–orbit coupling takes much of r²SCAN's gap, so this spectrum, which lacks it, may be far from the real one.", "Every transition is moved up by 0.73 eV, which makes the least direct gap 1.10 eV, as in HSE06. That is also its band gap.", "The transition across r²SCAN's least direct gap, at Γ, is weak: its Kane energy 2|p|²/m is 0.15 eV, as a mean over polarisations (0.22 across c and 0.00 along c). That is summed over the 2 transitions within about 0.03 eV of the lowest. The first transition at that point whose mean Kane energy is 1 eV or more lies 1.25 eV higher.", "Some polarisation reaches 1 per μm at 1.20 eV, and at 2.07 eV all of them do, a spread of 0.87 eV. By axis, it is first reached at 1.20 eV across c and 2.07 eV along c.", "Up to 8 eV, the mean ε₂, smoothed by 0.1 eV, has peaks of 5.6 at 2.2 eV, 5.0 at 4.4 eV and 5.4 at 5.1 eV.", "Light of 589 nm lies above the direct gap, so the index there is the real part of a complex one, which we haven't tested and which can change fast with the wavelength. The mean index doesn't rise from 656 nm to 486, where it is 2.85 and 2.28, so it has no Abbe number.", "The mean indices, the absorption, its onsets and the efficiency are from n and k averaged over the three principal polarisations, whose permittivities are the eigenvalues of the complex tensor. The electronic permittivity is the mean of those eigenvalues in the static limit, and so needn't be the mean index squared. At 589 nm the three polarisations have indices of 2.31, 3.43 and 3.43, and coefficients 4πk/λ of 1.2, 27 and 27 per μm. Where the polarisations differ much, a real film or powder can be far from their mean, depending on its grains' size and orientation.", "Sunlight (AM1.5G) offers 44.2 mA/cm² above the band gap of 1.10 eV, of which a film 500 nm thick on a mirror, with no reflection at its front, absorbs 37.8. With only the radiative loss of a perfect absorber with that gap, a film's efficiency would be 28.0%. That is as uncertain as the absorption near the edge.", "The shift exceeds the gap that it corrects, so the strength of the absorption near the edge is uncertain. Where that absorption is strong, the index is uncertain too, even at long wavelengths. In a magnet one shift for all transitions is crude, and those within an ion's own shell, which colour many such crystals, are missing. With Np, spin–orbit coupling could lower the edge by anything from almost nothing to about 1.2 eV, and no value from this spectrum is corrected for that. If p, d or f levels of Np form a band edge, spin–orbit coupling mixes them, which can brighten a weak or forbidden transition, though not one that parity forbids, and can shrink the spread between polarisations. r²SCAN misplaces the f levels of Np, so the transitions from or to them are unreliable.", "The remaining notes are on the crystal's structure and ground state.", "The magnetic order is undecided, since the lowest states are too close to rank with confidence.", "The gap depends on the order: in r²SCAN and on the same k-points, another state, with opposed spins and no net moment, has a gap that is 0.09 eV wider.", "A run with spin–orbit coupling can settle in several states, so it was started both afresh and from the saved density of a run without the coupling. The start from the density gives the values with the coupling, since it ended 156 meV per Np atom below the fresh start, which had no gap, or one under 0.05 eV. These starts can't rule out a still lower state. Each run that read the density was on the DFT code, and its time includes a repeat of the run that saved it."]}, "run_times": {"this_property": ["HSE06 single point with band energies, 2 runs (15 atoms, 3×3×3 k-mesh, bands at 3 k-points, spin-polarised): 7.7 to 11 min each on 16 vCPUs (Intel Xeon).", "PBEsol+U single point, 2 runs (15 atoms, 2×2×2 k-mesh, spin-polarised): 35 s to 2.9 min each on 4 vCPUs (Intel Xeon).", "PBEsol+U search for the lowest filling of the orbitals (15 atoms, 2×2×2 k-mesh, spin-polarised, light settings): 2.3 min on 4 vCPUs (Intel Xeon).", "r²SCAN single point with independent-particle optics, 2 runs (15 atoms, 128 k-points, spin-polarised): 6.5 min (1 k-point for the optics, 61 empty bands) and 12 min (109 empty bands, k·p interpolation between the k-points) on 16 vCPUs (Intel Xeon).", "Together these used 10 vCPU-hours."]}}